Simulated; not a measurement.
{"formula": "C12H10N4O2", "space_group": "P2_1/c", "property": "Bader charges", "method": {"name": "r²SCAN+rVV10, with Bader's analysis of the density", "program": "our DFT code", "known_error": "In our tests on over 100 crystals, our DFT code's and VASP's mean charges of an element differed by 0.01 e in the median, and by about 0.3 e at most, in perchlorates, where our DFT code's match a calculation with all the electrons."}, "notes": ["Sites are numbered by element in the order of the structure's list, and are given only where an element's atoms differ by 0.05 e or more.", "A Bader charge is not an oxidation state: in a salt it's usually smaller, and in an alloy it also counts how the atoms share the space.", "Our own script averages the atoms' charges, and gives any maximum of the density on a bond between two like atoms of a non-metal or metalloid to those atoms.", "The remaining notes are on the crystal's structure and ground state.", "In a crystal of molecules, the gap in r²SCAN+rVV10 was typically 35 to 45% narrower than by G₀W₀ in our tests."], "caution": "The crystal's structure or ground state is in some doubt; see the notes after the results.", "values": {"mean_charges_e": {"C": 0.5, "H": 0.17, "O": -1.21, "N": -1.34}, "charges_of_unlike_sites_e": {"C1": 1.53, "C2": 0.58, "C3": -0.03, "C4": 0.39, "C5": 0.56, "C6": -0.03, "H1": 0.1, "H2": 0.07, "H3": 0.52, "H4": 0.09, "H5": 0.1}, "mean_basin_volumes_Å3": {"C": 8.8, "H": 5.2, "O": 17.7, "N": 13.7}}, "structure": {"cell": {"a": 3.665, "b": 12.649, "c": 10.913, "beta": 101.64}, "sites": [["C", "4e", 0.0453, 0.0422, 0.4545], ["C", "4e", 0.3002, 0.2343, 0.333], ["C", "4e", 0.318, 0.6195, 0.5071], ["C", "4e", 0.3694, 0.2131, 0.4614], ["C", "4e", 0.4121, 0.6031, 0.6355], ["C", "4e", 0.4296, 0.7119, 0.4582], ["H", "4e", 0.1588, 0.1767, 0.267], ["H", "4e", 0.1636, 0.5606, 0.4456], ["H", "4e", 0.2974, 0.1222, 0.6117], ["H", "4e", 0.3385, 0.531, 0.6789], ["H", "4e", 0.3644, 0.7275, 0.3587], ["O", "4e", 0.0649, 0.534, 0.1588], ["N", "4e", 0.2522, 0.1221, 0.515], ["N", "4e", 0.4035, 0.1752, 0.7869]], "relaxed_in": "r²SCAN+rVV10", "starting_structure": "a measured one from the Crystallography Open Database"}, "ground_state": {"method": "r²SCAN+rVV10", "program": "our DFT code", "energy_above_hull_meV_per_atom": 209, "magnetic_order": "none"}, "notes_on_the_results": {"notes": ["The remaining notes are on the crystal's structure and ground state.", "Its volume ends 8% smaller and its cell's a ends 6% shorter than in the measured structure from which it began. The calculation leaves out thermal and zero-point expansion."]}, "run_times": {"this_property": ["Our DFT code, r²SCAN+rVV10 single point with Bader charges (56 atoms, 80 k-points): 26 s on 16 vCPUs (AMD EPYC)."]}}